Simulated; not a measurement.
{"formula": "Na3OCl", "space_group": "Pm-3m", "property": "point defect", "of": {"defect": "O on Cl's site"}, "method": {"name": "HSE06 supercell at one k-point, with the atoms held where r²SCAN left them after a search in PBEsol, and corrected for its size", "program": "VASP 6.6.1, with our DFT code for the band gap and the permittivities, and pydefect 0.10.1 for the correction"}, "notes": ["Charges from +1 to −1 were calculated, in a supercell of 50 atoms whose images lie 10.0 Å apart. There, at one mean-value k-point, away from Γ, VASP relaxed twelve defect structures with PBEsol, and then, with r²SCAN, the best at each charge that the defect held. A relaxation stops, often at its first step in the second functional, once it is predicted to gain under 4 meV more in the first or 8 meV in the second, and that gain is counted. One that runs out of steps may have up to 50 meV left. The size correction (after Kumagai and Oba) uses a static permittivity of 14.5.", "Only the nearest neighbours are listed, so longer bonds may be left out.", "The remaining notes are on the crystal's structure and ground state.", "The gap in r²SCAN is typically 20 to 30% too narrow, by our tests."], "caution": "Some of these results are doubtful; see the notes after them.", "structure": {"cell": {"a": 4.466}, "sites": [["Na", "3c", 0, 0.5, 0.5], ["O", "1b", 0.5, 0.5, 0.5], ["Cl", "1a", 0, 0, 0]], "relaxed_in": "r²SCAN", "starting_structure": "a measured one from the Crystallography Open Database"}, "values": {"host_band_gap_eV": 3.58, "stable_charges": [0, -1], "transition_levels": [{"charges": "0/-1", "above_valence_band_eV": 1.43, "below_conduction_band_eV": 2.15}]}, "ground_state": {"method": "r²SCAN", "program": "our DFT code", "energy_above_hull_meV_per_atom": 7, "magnetic_order": "none"}, "notes_on_the_results": {"notes": ["VASP then ran HSE06 on two of the defect's structures and on the perfect cell, with the atoms held. Those are the states that were stable in r²SCAN or might become so, and the hybrid hasn't tested any other charge. The valence-band top is the perfect cell's highest level, moved by r²SCAN's step from its k-point to the true top, and the gap of 3.6 eV is HSE06's by our DFT code.", "As the Fermi level rises through the gap, the defect's charge goes from 0 to −1. (0/−1) lies 1.43 eV above the valence-band top and 2.15 eV below the conduction-band bottom. No positive state was found to be stable in the gap.", "Counting from the valence-band top, the study from r²SCAN's energies, in the same gap, has (0/−1) at 1.40 eV.", "At a charge of −1, it has 8 Na at 2.43 to 2.94 Å, where Cl had 12 Na at 3.16 Å (of which 4 Na are now 3.82 to 3.96 Å away), and lies 0.7 Å off the site, and 3 Na atoms have moved 0.6 to 0.7 Å towards the defect's site. At a charge of 0, with one unpaired electron and 77% of the atoms' spin on one O, it has 7 Na at 2.36 to 3.07 Å, where Cl had 12 Na at 3.16 Å (of which 5 Na are now 3.86 to 4.29 Å away), and lies 1.0 Å off the site.", "At a charge of +1 at least one starting structure didn't settle, or rearranged the whole cell, and is left out.", "HSE06 often makes so wide a gap too narrow, by a few tenths of an eV or, in the widest, by over 2 eV, so levels may lie further from one edge or both than is given, and one just inside the true gap may be missed.", "Another form of this crystal is 3 meV per atom lower, so this one may be unstable to a distortion that this supercell can't hold."], "on_the_method": {"known_error": "This sort of defect wasn't checked systematically, but donors' levels deeper than 0.1 eV were 0.3 eV from measured ones on average, and anion vacancies' 0.5 eV."}}, "run_times": {"this_property": ["Our DFT code, r²SCAN single point, 2 runs (5 atoms): 3 s (500 k-points) and 4 s (5×5×5 k-mesh) on 4 vCPUs (Intel Xeon).", "Our DFT code, HSE06 single point with band energies (5 atoms, 5×5×5 k-mesh, bands at 2 k-points): 6 s on 16 vCPUs (AMD EPYC).", "Our DFT code, r²SCAN single point with band energies (5 atoms, 256 k-points, bands at 4 k-points): 5 s on 4 vCPUs (Intel Xeon).", "Our DFT code, r²SCAN DFPT Γ-point phonons, permittivity and Born charges with their ground state (5 atoms, 256 k-points, further k-points of its own for the field's response): 31 s on 4 vCPUs (AMD EPYC).", "pydefect, finite-size charge corrections, 11 runs: 1 to 3 s each on 4 vCPUs, summing to 24 s.", "Its runs, timed or not, include those on the perfect crystal, and the semilocal search for the defect's structures."]}}